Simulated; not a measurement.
{"material": "rutile TiO₂ with 2 La for Ti and 1 W for Ti in 8 formula units, in the lowest arrangement found, stress-free", "wanted": "its permittivity, soft modes and gap, as a capacitor's dielectric", "series": ["rutile TiO₂ with 2 La for Ti in 8 formula units, made neutral, in the lowest arrangement found, stress-free: what makes it neutral changes", "rutile TiO₂ with 2 M for Ti and 1 W for Ti in 8 formula units, in the lowest arrangement found, stress-free: M changes", "rutile TiO₂ with 2 La for Ti and 1 M for Ti in 8 formula units, in the lowest arrangement found, stress-free: M changes", "rutile TiO₂ with n times 2 La for Ti and 1 W for Ti, in the lowest arrangement found, stress-free: the share changes"], "method": "Plane-wave PAW DFT in VASP 6.6.1 (a patched build, r10 and r13), at 0 K and without spin, in a neutral periodic cell, Ti₅La₂WO₁₆. It has a cutoff of 600 eV, mostly the GW potentials, a correction for Pulay stress, and 16 k-points, moved a quarter of a step off Γ. The learned potential PET-MAD relaxed all 12 distinct arrangements of the added and missing atoms. It then searched for distortions from 202 shaken starts, and PBEsol relaxed its lowest 3 minima and went on from the lowest. The arrangements had two searches, of which the second and longer favoured symmetric ones, and replaced the first only if PBEsol put it 3 meV per formula unit lower. As the cell repeats, its added La and W atoms form endless rows of sites under 4.7 Å apart. Each functional relaxed the atoms and the lattice itself, and went on downhill wherever a vibration at Γ was unstable, alone or with a strain, whose stiffness was taken from the learned potential. So only distortions with this cell's period were tried. PBEsol had put another form of the rutile cell, with 8.7% less volume, within 22 meV per formula unit of its own, so r²SCAN+rVV10 and the LDA then relaxed it too. Since the functionals then had different forms of the rutile cell, r²SCAN+rVV10, PBEsol and the LDA each relaxed another functional's form too. That gave no minimum of this phase over 0.5 meV per formula unit below the one that each functional already had, which may be such a form itself. Each functional's values are for the lowest minimum of this phase that it reached, to within 0.5 meV per formula unit, and any force constants that it takes from PBEsol are for PBEsol's own relaxation of that form or of its start. Force constants are by central differences: along all 69 directions in PBEsol, and along the soft and polar ones (17 in r²SCAN+rVV10 and 21 in the LDA) in the others, with PBEsol's between the rest. Optical permittivities and Born charges are by perturbation theory, which VASP doesn't have for meta-GGAs. So each permittivity that is labelled r²SCAN+rVV10 has that functional's structure and forces, but PBEsol's optical part and Born charges on that structure. For fields of 1 MV/cm, the atoms are relaxed at fixed strain under the field's forces on their zero-field Born charges, with the symmetry that the field leaves. Gaps are on a finer mesh through Γ. A hybrid's is for the r²SCAN+rVV10 structure, as PBEsol's gap there plus the hybrid's change from it on a coarse mesh. The dielectric-dependent hybrid is PBE0 with its share of exact exchange set to 1 over PBEsol's mean optical permittivity there.", "definitions": "Permittivities are relative and at fixed strain, for one domain with classical ions at 0 K, and have no part from moving walls, hopping defects or carriers. a, b and c are the conventional axes of the ideal rutile structure, as this cell deforms them. Where it shears them, values along a, b and c are along the three perpendicular directions that lie nearest to them. A mean is a third of the trace. A numerical range is for every force constant being 0.1 eV/Å² stiffer or softer, and a permittivity is given as over a value where a direction that carries a dipole is too flat to resolve. The permittivity between two fields is the change in electric displacement over the change in field, each applied to the relaxed cell. An axis's soft mode is the lowest transverse vibration that gives at least a tenth of the ions' permittivity along it, or else the one that gives most. Where several give about a tenth, a slight change in the forces can change which that is. A negative frequency is an imaginary one. A polar distortion is one that allows a polarisation which the ions on their ideal sites wouldn't, and may be only a dopant's off-centring. Shifts are from the nearest ideal sites, less the anions' mean shift. Their polarisation has no part from the electrons, and includes that of the atoms that move around a dopant or vacancy, which isn't ferroelectricity. Space groups hold within 0.012 Å, and coordinations are Hoppe's effective ones. A cell's framework is the bonds of the cations on Ti's sites, up to 1.3 times each one's mean length. The cell counts as its phase while it keeps most of the ideal framework's bonds, gains few others, and keeps roughly its shape, so it may be tilted, distorted, or rebuilt around a dopant.", "known_errors": ["Against measurements, where the first method is judged by marks that were set beforehand. In these checks alone, a cell with any polar distortion counts as having a 1/ε of 0, since none of the measured crystals is ferroelectric.", "1/ε of rutile, anatase, SnO₂ and GeO₂ at room temperature, in r²SCAN+rVV10, PBEsol and the LDA: 7 values are off by a mean 27%, 31% and 21%, or with signs −23%, −31% and −19% (mark 20%). That misses.", "1/ε of rutile, titanates and BaZrO₃ under 50 K, in r²SCAN+rVV10, PBEsol and the LDA: 6 values are off by a mean 32%, 49% and 31%, or with signs −27%, −49% and −2.7% (mark 20%). That misses.", "1/ε between undoped oxides or their axes, in r²SCAN+rVV10, PBEsol and the LDA: 20 changes are off by 23%, 24% and 26% of their mean size (mark 50%); the sign is right in 20, 20 and 20 of 20 (mark 80%). That passes. Scored again afterwards, with each polar cell's own permittivity: 20 changes are off by 24%, 26% and 26% of their mean size; the sign is right in 20, 19 and 20 of 20.", "1/ε with doping or alloying, in rutile, perovskites and MgO, where Al in rutile has only a sign, in r²SCAN+rVV10, PBEsol and the LDA: 7 changes are off by 132%, 122% and 136% of their mean size (mark 50%); the sign is right in 8, 5 and 7 of 10 (mark 80%). That misses. Scored again afterwards, with each polar cell's own permittivity: 7 changes are off by 62%, 72% and 63% of their mean size; the sign is right in 8, 6 and 7 of 10.", "SrTiO₃'s permittivity between ±1 MV/cm at room temperature, from a fit that is probably extrapolated, and which of two directions in rutile a field lowers more, in r²SCAN+rVV10, PBEsol and the LDA: 1 value is off by 39%, 54% and 17%, or with signs 39%, 54% and 17% (mark 30%); the sign is right in 1, 1 and 1 of 1 (mark 100%). That misses.", "Undoped oxides' soft modes at room temperature, in r²SCAN+rVV10, PBEsol and the LDA: 11 values are off by a mean 17%, 27% and 15%, or with signs −14%, −27% and −9% (mark 15%). That misses.", "Undoped oxides' lattice constants at room temperature, in r²SCAN+rVV10, PBEsol and the LDA: 12 values are off by a mean 0.2%, 0.3% and 1.2%, or with signs −0.2%, −0.3% and −1.2% (mark 0.5%). That passes.", "Undoped oxides' optical permittivity, which for the first method is PBEsol's on its structure, in r²SCAN+rVV10, PBEsol and the LDA: 7 values are off by a mean 15%, 16% and 15%, or with signs 15%, 16% and 15% (mark 10%). That misses.", "Undoped oxides' gaps, mostly optical ones, in HSE06, the dielectric-dependent hybrid, r²SCAN+rVV10, PBEsol and the LDA: 18 values are off by a mean 8%, 6%, 29%, 42% and 40%, or with signs −2.6%, 3.0%, −29%, −42% and −40% (mark 10%); 11 changes are off by 38%, 20%, 38%, 48% and 43% of their mean size (mark 50%); the sign is right in 10, 11, 10, 9 and 10 of 11 (mark 80%). That passes.", "Undoped rutile TiO₂ is much too soft here. Its permittivity in r²SCAN+rVV10 is about 270 along a and 440 along c, against a measured 90 and 167 at room temperature, and 115 and 251 at 4 K (Samara and Peercy). So it probably turns polar too readily with strain or dopants. In PBEsol even the stress-free crystal distorts, by its vibration at (½, ½, ¼), which the real one doesn't.", "A ferroelectric cell's permittivity is that of one frozen domain. So a dopant or strain that makes it more polar can lower it here, and yet raise it at room temperature, by bringing the Curie point nearer. No such permittivity has a check against measurements.", "A finer k-mesh moved a soft mode's force constant by up to 0.1 eV/Å² in rutile, anatase and SrTiO₃, which is about 3% of a permittivity of 100, and 30% of one of 1,000. Equivalent axes can differ by as much. Four cases were repeated whole on finer meshes, which moved their gaps by under 1%.", "In the first 63 repeats in Quantum ESPRESSO, with other potentials, PBEsol's 1/ε differed by a median 3%. Soft crystals differed more: KTaO₃'s permittivity was about 330 here and 2,500 there, and BaO's 109 and 75.", "A doped cell is one arrangement, and not an average over them. So the arrangement, and the cell's shape, can decide the sign of a change, and of a trend with the share.", "The learned potential slightly favours polar forms. Of the first 135 cells that were searched again from another seed, two ended lower, by 1 and 4 meV per formula unit. "], "doubts": ["Some of these results are doubtful; see the notes after them."], "static_permittivity_along_a_b_c": {"r²SCAN+rVV10": [29.1, 30.4, 21.4], "PBEsol": [29.3, 30.6, 21.7], "LDA": [27.2, 26.1, 40.7]}, "mean_static_permittivity": {"r²SCAN+rVV10": 27.0, "PBEsol": 27.2, "LDA": 31.4}, "principal_static_permittivities": {"r²SCAN+rVV10": [15.2, 21.4, 44.3], "PBEsol": [15.6, 21.7, 44.4], "LDA": [18.0, 32.3, 43.8]}, "optical_permittivity_along_a_b_c": {"PBEsol on the r²SCAN+rVV10 structure": [5.04, 4.96, 5.3], "PBEsol": [5.02, 4.91, 5.25], "LDA": [5.68, 5.69, 6.35]}, "along each form's most polarisable axis (b in r²SCAN+rVV10 and PBEsol, by PBEsol's values; c in the LDA)": {"static_permittivity's_numerical_range": {"r²SCAN+rVV10": [29.7, 31.2], "PBEsol": [29.9, 31.5], "LDA": [39.8, 41.7]}, "permittivity_between_fields_of_±1_MV_per_cm": {"r²SCAN+rVV10": 30.4, "PBEsol": 30.5, "LDA": 40.7}, "polarisation_gained_in_each_field_uC_per_cm2": {"r²SCAN+rVV10": [2.6, 2.6], "PBEsol": [2.61, 2.61], "LDA": [3.49, 3.54]}, "energy_stored_in_each_field_J_per_cm3": {"r²SCAN+rVV10": [1.29, 1.3], "PBEsol": [1.29, 1.3], "LDA": [1.74, 1.77]}}, "soft_mode_along_a_b_c_per_cm": {"r²SCAN+rVV10": [156, 149, 395], "PBEsol": [157, 141, 386], "LDA": [200, 214, 181]}, "its_share_of_the_ions'_permittivity": {"r²SCAN+rVV10": [0.31, 0.17, 0.06], "PBEsol": [0.29, 0.13, 0.08], "LDA": [0.2, 0.2, 0.1]}, "the_cell's_lowest_and_highest_optical_vibration_per_cm": {"PBEsol": [72, 875]}, "gap_eV": {"r²SCAN+rVV10": 3.18, "PBEsol": 2.83, "LDA": 2.55, "HSE06": 4.29, "dielectric-dependent hybrid": 4.55}, "dielectric-dependent_hybrid's_share_of_exact_exchange": 0.196, "space_group": {"r²SCAN+rVV10": "P1, with a polar distortion", "PBEsol": "P1, with a polar distortion", "LDA": "P1, with a polar distortion"}, "a_b_c_A": {"r²SCAN+rVV10": [4.973, 5.022, 3.272], "PBEsol": [5.014, 5.064, 3.24], "LDA": [4.618, 4.831, 3.193]}, "angles_deg": {"r²SCAN+rVV10": [81.6, 97.2, 100.7], "PBEsol": [81.5, 97.2, 101.7], "LDA": [97.4, 96.0, 84.6]}, "volume_per_formula_unit_A3": {"r²SCAN+rVV10": 39.5, "PBEsol": 39.64, "LDA": 35.01}, "mean_polar_shift_of_Ti_along_a_b_c_A": {"r²SCAN+rVV10": [0.055, -0.074, -0.239], "PBEsol": [0.057, -0.077, -0.233], "LDA": [0.121, 0.111, 0.015]}, "polarisation_of_the_ions'_shifts_by_formal_charges_uC_per_cm2": {"r²SCAN+rVV10": 31.3, "PBEsol": 30.7, "LDA": 27.9}, "what_explains_them_in_r²SCAN+rVV10": {"by_element": {"La": {"mean_bond_A": 2.484, "shortest_bond_A": 2.369, "coordination": 6.8, "largest_shift_A": 0.63, "mean_PBEsol_born_charge_along_a_b_c_e": [4.51, 4.46, 5.0]}, "Ti": {"mean_bond_A": 1.877, "shortest_bond_A": 1.727, "coordination": 4.6, "largest_shift_A": 0.77, "mean_PBEsol_born_charge_along_a_b_c_e": [4.9, 4.72, 4.97]}, "W": {"mean_bond_A": 1.901, "shortest_bond_A": 1.782, "coordination": 5.6, "largest_shift_A": 0.18, "mean_PBEsol_born_charge_along_a_b_c_e": [6.4, 6.58, 7.78]}, "O": {"largest_shift_A": 1.1, "mean_PBEsol_born_charge_along_a_b_c_e": [-2.49, -2.44, -2.67]}}, "framework's_bonds": {"ideal": 48, "lost": 4, "new": 4}, "valence_edge": {"over_the_mean_potential_at_the_oxygen_cores_eV": 122.17, "elements'_shares": {"O": 0.97}}, "conduction_edge": {"over_the_mean_potential_at_the_oxygen_cores_eV": 125.35, "elements'_shares": {"Ti": 0.54, "W": 0.32, "O": 0.12}}}, "changes": {"from": "rutile TiO₂, stress-free", "1000 over the mean static permittivity": {"r²SCAN+rVV10": 34.0, "PBEsol": 34.6, "LDA": 27.8, "methods_agree_on_the_sign": "yes"}, "the permittivity between fields of ±1 MV/cm along the most polarisable axis": {"r²SCAN+rVV10": -273.6, "PBEsol": -384.5, "LDA": -231.3, "methods_agree_on_the_sign": "yes"}, "the gap, in eV": {"r²SCAN+rVV10": 0.97, "PBEsol": 0.96, "LDA": 0.71, "HSE06": 0.89, "dielectric-dependent hybrid": 1.55, "methods_agree_on_the_sign": "yes"}}, "r²SCAN+rVV10_structure": {"cell_A": [[4.487, 4.531, 0.056], [5.398, -5.445, -0.661], [-4.556, -0.002, -6.214]], "fractional_positions": {"La": "0.3237 0.9035 0.7121; 0.6741 0.0807 0.3013", "Ti": "0.1252 0.5488 0.2378; 0.8674 0.4572 0.7507; 0.2786 0.3219 0.5594; 0.0495 0.0555 0.1076; 0.7399 0.7259 0.4745", "W": "0.5047 0.4869 0.0114", "O": "0.3839 0.2413 0.7883; 0.3917 0.5618 0.7585; 0.0078 0.6577 0.4201; 0.4110 0.7080 0.4238; 0.1528 0.3225 0.2669; 0.1267 0.0333 0.3509; 0.1881 0.5002 0.9913; 0.8580 0.9635 0.5923; 0.8453 0.6721 0.7166; 0.5811 0.2936 0.5640; 0.9834 0.3330 0.5669; 0.5977 0.4030 0.2162; 0.2688 0.9896 0.0175; 0.7323 0.0108 0.9879; 0.6014 0.7389 0.1862; 0.8071 0.4906 0.9978"}}, "notes_on_the_results": {"doubts": ["The rutile cell ends in another form in the LDA than in r²SCAN+rVV10 and PBEsol, so their values are for different structures, in which some distances differ by about 1.2 Å or more, even at one volume.", "The rutile cell is partly rebuilt, since in r²SCAN+rVV10 and PBEsol its framework has 4 bonds that the ideal phase lacks.", "The rutile cell is partly rebuilt, since in the LDA its framework has 7 bonds that the ideal phase lacks.", "The rutile cell is at the edge of what counts as that phase, since in the LDA its bonds or its shape have changed by more than the search itself allowed.", "The functionals end in different forms of the rutile cell, whose framework's bonds number 48 in r²SCAN+rVV10, 48 in PBEsol and 52 in the LDA.", "In the LDA the cell is polar, so its permittivity may be a frozen ferroelectric's, and far from that at room temperature."]}, "run_times": ["a search with the learned potential PET-MAD, 3 runs (24 atoms): 91 to 121 s each on 16 vCPUs (Intel Xeon).", "a search with the learned potential PET-MAD, 3 runs (24 atoms): 238 to 274 s each on 32 vCPUs (AMD EPYC).", "PBEsol relaxation in VASP, 15 runs (24 atoms): 66 to 1,012 s each on 16 vCPUs (AMD EPYC, Intel Xeon).", "PBEsol forces on displaced atoms in VASP, 36 runs (24 atoms): 841 to 2,248 s each on 16 vCPUs (AMD EPYC, Intel Xeon).", "r²SCAN+rVV10 relaxation in VASP, 8 runs (24 atoms): 372 to 2,015 s each on 16 vCPUs (AMD EPYC, Intel Xeon).", "PBEsol permittivity and Born charges by perturbation theory in VASP, 6 runs (24 atoms): 995 to 3,775 s each on 16 vCPUs (AMD EPYC, Intel Xeon).", "r²SCAN+rVV10 forces on displaced atoms in VASP, 24 runs (24 atoms): 523 to 2,520 s each on 16 vCPUs (AMD EPYC, Intel Xeon).", "LDA relaxation in VASP, 8 runs (24 atoms): 96 to 1,099 s each on 16 vCPUs (AMD EPYC, Intel Xeon).", "LDA forces on displaced atoms in VASP, 17 runs (24 atoms): 183 to 1,448 s each on 16 vCPUs (AMD EPYC, Intel Xeon).", "r²SCAN+rVV10 relaxation under constant forces in VASP, 4 runs (24 atoms): 827 to 2,597 s each on 16 vCPUs (AMD EPYC).", "r²SCAN+rVV10 levels on a fine mesh in VASP (24 atoms): 981 s on 16 vCPUs (AMD EPYC).", "PBEsol relaxation under constant forces in VASP, 4 runs (24 atoms): 256 to 478 s each on 16 vCPUs (AMD EPYC, Intel Xeon).", "PBEsol levels on a fine mesh in VASP, 5 runs (24 atoms): 282 to 992 s each on 16 vCPUs (AMD EPYC, Intel Xeon).", "LDA permittivity and Born charges by perturbation theory in VASP, 2 runs (24 atoms): 635 to 1,104 s each on 16 vCPUs (AMD EPYC).", "LDA relaxation under constant forces in VASP, 4 runs (24 atoms): 167 to 420 s each on 16 vCPUs (AMD EPYC, Intel Xeon).", "LDA levels on a fine mesh in VASP (24 atoms): 439 s on 16 vCPUs (AMD EPYC).", "HSE06 single point in VASP, 4 runs (24 atoms): 875 to 1,452 s each on 32 vCPUs (AMD EPYC, Intel Xeon).", "dielectric-dependent hybrid single point in VASP (24 atoms): 863 s on 32 vCPUs (AMD EPYC).", "a relaxation with the learned potential PET-MAD (24 atoms): 73 s on 8 vCPUs (Intel Xeon)."]}